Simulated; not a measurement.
{"formula": "NH4AmHP3O10", "space_group": "P-1", "property": "orbital make-up of the electronic states", "method": {"name": "r²SCAN+rVV10, with Löwdin's projections of the states", "program": "our DFT code", "known_error": "In our tests on 61 crystals, our DFT code and VASP agreed within 0.05 eV on a centre and 1 point on a share nine times in ten, but another choice of orbitals often changes a share by 10 to 60% of itself, and typically moves a centre by 0.1 eV, or by 0.3 for an early metal's d and 0.7 for a metal's p."}, "notes": ["Our DFT code projects the states on free atoms' orbitals, made orthogonal by Löwdin's method, and our own script averages over energy, so counts and shares are approximate.", "A shell's centre is the mean energy of the middle 80% of its filled states, over all its element's atoms, and its marks are the means around their 10% and 90% points. Its count includes its share of the bonds, so a formally empty shell has one too.", "Energies are from the valence-band top, and states are counted down to −12 eV. A shell may have gaps between its marks, so its centre is a mean and needn't be a level. Weight in a distant band can pull a mark far out, and the centre too.", "In reality the 5f states of Am are much changed by spin–orbit coupling and by correlation, which are left out, so their figures are only a rough guide.", "The shares of the highest filled and the lowest empty state are means over any states that are degenerate with them. Those within 0.3 eV can differ, since a flatter band nearby can outweigh that state.", "The rest of the states lies in shells that aren't named, such as most elements' outer s, or in no orbital, as between the atoms. Most metals' empty p shells aren't projected on, so their neighbours' counts and shares take in part of that weight.", "The d shell of Am is wide enough to take in part of the neighbours' states, so its weight in the filled states can be too high.", "The remaining notes are on the crystal's structure and ground state.", "Nearly all the compounds of Am from which the hull is built are copies of like elements' compounds, so a missing competing phase is likelier than usual.", "A partly filled 5f shell has several states in r²SCAN, and a calculation can end in one that is up to 0.1 eV per atom above the lowest, with another gap and another ranking of the magnetic orders. In our tests against measurement, r²SCAN bound trivalent americium too weakly, by about 0.8 eV for each Am atom, and tetravalent by 0.4. So it can make americium divalent where it really isn't.", "The ground state's moments on americium are the spins alone, without the orbital moments that spin–orbit coupling brings. In trivalent americium, the usual kind, the orbital moment cancels the spin, so americium may really have no moment.", "r²SCAN puts the filled 5f levels of americium too high and the empty ones too low, so the real gap may be much wider than r²SCAN's, as it was by 1.5 to 2 eV in our tests of three dioxides.", "The ground state's two gaps alone don't show whether spin–orbit coupling has inverted the bands.", "With spin–orbit coupling a gap in r²SCAN+rVV10 is usually too narrow, unless the bands are inverted, so it needn't be nearer the real one than the gap without.", "r²SCAN+rVV10 can choose the wrong magnetic order, or give one to a crystal that really has none."], "caution": "Some of these results are doubtful; see the notes after them.", "values": {"filled_shells": {"N 2p": {"electrons_per_atom": 4.2, "centre_eV": -8.71, "lower_mark_eV": -9.1, "upper_mark_eV": -6.8}, "H 1s": {"electrons_per_atom": 0.4, "centre_eV": -8.83, "lower_mark_eV": -9.4, "upper_mark_eV": -7.7}, "Am 6d": {"electrons_per_atom": 1.1, "centre_eV": -5.45, "lower_mark_eV": -8.0, "upper_mark_eV": -3.0}, "Am 5f": {"electrons_per_atom": 6.2, "centre_eV": -0.41, "lower_mark_eV": -2.0, "upper_mark_eV": 0.0}, "P 3p": {"electrons_per_atom": 1.0, "centre_eV": -6.99, "lower_mark_eV": -10.2, "upper_mark_eV": -4.1}, "O 2p": {"electrons_per_atom": 4.9, "centre_eV": -4.67, "lower_mark_eV": -8.1, "upper_mark_eV": -2.6}}, "shares_within_0.3_eV_of_the_valence_band_top_percent": {"Am 5f": 94, "O 2p": 4, "the rest": 1}, "shares_within_0.3_eV_of_the_conduction_band_bottom_percent": {"Am 5f": 92, "O 2p": 5, "Am 6d": 1, "the rest": 1}, "shares_of_the_highest_filled_state_percent": {"Am 5f": 92, "O 2p": 6, "the rest": 1}, "shares_of_the_lowest_empty_state_percent": {"Am 5f": 93, "O 2p": 4, "Am 6d": 1, "P 3p": 1, "the rest": 1}, "other_spins_edge_below_the_valence_band_top_eV": 2.15, "other_spins_edge_above_the_conduction_band_bottom_eV": 2.58, "top_and_bottom_have_opposite_spins": false}, "structure": {"cell": {"a": 7.028, "b": 7.741, "c": 8.561, "alpha": 73.01, "beta": 73.48, "gamma": 82.6}, "sites": [["N", "2i", 0.1998, 0.2166, 0.0289], ["H", "2i", 0.1098, 0.247, 0.9484], ["H", "2i", 0.1522, 0.1048, 0.1263], ["H", "2i", 0.1929, 0.3206, 0.0823], ["H", "2i", 0.3097, 0.6896, 0.0788], ["H", "2i", 0.3455, 0.1978, 0.9608], ["Am", "2i", 0.2283, 0.1308, 0.5094], ["P", "2i", 0.143, 0.537, 0.6401], ["P", "2i", 0.3249, 0.8058, 0.338], ["P", "2i", 0.3283, 0.7225, 0.8143], ["O", "2i", 0.0429, 0.3467, 0.3327], ["O", "2i", 0.1329, 0.9262, 0.3624], ["O", "2i", 0.1258, 0.3373, 0.6787], ["O", "2i", 0.2011, 0.8879, 0.7573], ["O", "2i", 0.2523, 0.6351, 0.0089], ["O", "2i", 0.271, 0.6002, 0.4484], ["O", "2i", 0.2826, 0.5602, 0.7488], ["O", "2i", 0.4112, 0.7944, 0.1599], ["O", "2i", 0.4518, 0.2574, 0.2414], ["O", "2i", 0.4608, 0.8669, 0.42]], "relaxed_in": "r²SCAN+rVV10", "starting_structure": "a guess, made by putting other elements into another crystal's structure, with its cell estimated from like compounds, by learned potentials and a fit to DFT's volumes"}, "ground_state": {"method": "r²SCAN+rVV10", "program": "our DFT code", "energy_above_hull_meV_per_atom": 0, "magnetic_order": "ferromagnetic", "kind_of_order_is_decided_in_this_method": false}, "notes_on_the_results": {"notes": ["What a shell has below the lowest energy that is counted, as in the 2s bands of N, O and F, is left out, so its count can be short. That limit may run through a band here, so the marks and centres of P 3p may depend on it.", "The remaining notes are on the crystal's structure and ground state.", "The magnetic order is undecided, since the lowest states are too close to rank with confidence.", "The gap depends on the order: in r²SCAN+rVV10 and on the same k-points, another state, with opposed spins and no net moment, has a gap that is 0.06 eV wider."]}, "run_times": {"this_property": ["Our DFT code, r²SCAN+rVV10 single point with density of states (40 atoms, 80 k-points, 504-point k-mesh for the density of states, spin-polarised): 8.7 min on 16 vCPUs (Intel Xeon)."]}}